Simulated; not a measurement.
{"material": "P6₃/mcm Hf₅Si₃(0001) on Cmcm ZrTe₅(010)", "family": "joints between two conductors", "design": {"substrate": "ZrTe5", "film": "Hf5Si3", "fit": 1}, "method": "One abrupt interface between two stoichiometric slabs in vacuum, at 0 K, with the film strained to the substrate. Indices are on the axes of each space group's standard setting. Each crystal was relaxed beforehand in r²SCAN+rVV10 in VASP. The learned potential PET-MAD ranked its faces and endings, and with D3 chose the arrangement, and but for magnetic metals and some other magnets set the film's thinning and inner displacements and each slab's far face, which DFT holds as they are. r²SCAN+rVV10 in our DFT code (PAW, 480 eV, dipole correction) relaxed up to 6 Å on each side of the interface, and the same atoms of each slab alone, for up to three pairs of endings. The values are those of the pair with the highest work of separation less the cost of its two cuts, which is the potential's less what the bare slabs gain in DFT.", "check_against_measurements": {"summary": "The works were compared with published values for 30 pairs. The 6 pairs of solid elements, whose values rest on estimated surface energies, were 0.27 J/m² off (root mean square), but the 24 of a metal on a carbide, nitride or boride, mostly measured as liquid drops and then raised by 28% (the median by which the solid metals' calculated surface energies exceed their liquids' measured surface tensions), were 1.3 J/m² too high on average, and their differences hardly beat predicting none (1.15 against 1.26 J/m²). The work functions of 41 faces, nearly all of elements, were 0.31 eV off, and 0.11 eV too low on average. Works between other compounds, and the distance, are unchecked. About a fifth of the library was added after this comparison: most of its magnets, ordered alloys and semimetals, every crystal of over 24 atoms, and those with Pr, Nd or a noble gas.", "properties": {"work of separation": {"bar": "missed, with an error in a change of 1.18 J/m², against a bar of 0.45 and 1.44 for predicting no change", "least_change_taken_as_resolved": "1.45 J/m²"}, "contact potential": {"bar": "missed, with an error in a change of 0.41 eV, against a bar of 0.30 and 0.82 for predicting no change", "least_change_taken_as_resolved": "0.45 eV"}}}, "warnings": ["Nothing tests how far the two crystals would react in time, or whether this interface could be grown. Other faces, endings or oxygen contents can give very different values."], "caution": "Some of these results are doubtful; see the notes after them.", "substrate": {"formula": "ZrTe5", "space_group": "Cmcm", "lattice_lengths_A": [4.016, 14.85, 13.684], "face": "(010)", "cells_in_the_ending": 1, "outer_planes_before_relaxing": "Te₂, ZrTe at 1.6 Å, Te₂ at 2.1 Å", "on_the_relaxed_bare_face": "each element's outermost atom lies at a depth of 0.0 Å for Te and 1.7 Å for Zr", "bare_work_function_eV": 4.51}, "film": {"formula": "Hf5Si3", "space_group": "P6_3/mcm", "lattice_lengths_A": [7.846, 7.846, 5.456], "face": "(0001)", "cells_in_the_ending": 1, "outer_planes_before_relaxing": "Hf₂, Hf₃Si₃ at 1.4 Å, Hf₂ at 2.7 Å", "on_the_relaxed_bare_face": "each element's outermost atom lies at a depth of 0.0 Å for Hf and 1.2 Å for Si", "note": "The lattice lengths are the unstrained crystal's, and the bare levels the strained film's.", "bare_work_function_eV": 3.18}, "fit": "2 cells of Hf₅Si₃(0001) on 2 of ZrTe₅(010), with [11-20] along [100], in 109.9 Å² and 128 atoms; the film is strained by +2.4% and +0.7% in the plane and −0.5% along its normal", "values": {"work_of_separation_J_per_m2": 2.07, "shortest_distance_across_A": 2.79, "contact_potential_eV": -1.33}, "standard_errors": {"contact_potential_eV": 0.12}, "definitions": {"work_of_separation_J_per_m2": "The energy to part the interface into two relaxed slabs, with the film still strained.", "shortest_distance_across_A": "The shortest distance between an atom of the substrate and one of the film.", "contact_potential_eV": "The film's work function less the substrate's, on the bare faces that join.", "standard_errors": "Rough allowances for tied endings, a field in a slab, charge in r²SCAN's bands or a semimetal's gap on the k-mesh. They aren't statistical, and leave out the method's own error."}, "search": ["the learned potential PET-MAD, with D3's dispersion, relaxed 30 placings of 3 pairs of endings, and has a work of separation of 2.23 J/m² for this one", "ZrTe₅ ends, before relaxing and in one cell of its face, in Te₂, ZrTe at 1.6 Å, Te₂ at 2.1 Å", "Hf₅Si₃ ends, before relaxing and in one cell of its face, in Hf₂, Hf₃Si₃ at 1.4 Å, Hf₂ at 2.7 Å"], "other_endings": ["in the same DFT with Hf₅Si₃ ending in Hf, Hf₃Si₃ at 1.4 Å, Hf₂ at 2.7 Å (the cut goes through a plane of Hf₂, and leaves it partly filled, with Hf), which ranks 0.71 J/m² behind: contact potential −1.22 eV and work of separation 1.43 J/m², with a bare work function of 3.29 eV for Hf₅Si₃ and Si–Te nearest across (its joined cell's furthest atom, of Te, moved 2.13 Å; less sure, for a rearranged joined cell and a slab that may have changed form)", "in the same DFT with Hf₅Si₃ ending in Hf₃Si₃, Hf₂ at 1.4 Å, Hf₃Si₃ at 2.7 Å, which ranks 1.22 J/m² behind: contact potential −0.27 eV and work of separation 0.83 J/m², with a bare work function of 4.24 eV for Hf₅Si₃ and Si–Te nearest across (its joined cell's furthest atom, of Te, moved 1.23 Å; less sure, for a rearranged joined cell)"], "bonding": "shortest distance across 2.79 Å (Hf–Te, the film's atom first); contacts within 1.17 times their covalent radii and 0.7 Å of both atoms' shortest: Hf–Te 18.2 per nm² at 2.79–3.22 Å", "structure": {"cell_A": [[8.032, 0.0, 0.0], [0.0, 13.684, 0.0], [0.0, 0.0, 40.32]], "symbols": "Te Te Te Zr Te Te Te Te Zr Te Te Te Te Te Te Zr Te Te Te Te Zr Te Te Te Te Te Te Zr Te Te Te Te Zr Te Te Te Te Te Te Zr Te Te Te Te Zr Te Te Te Hf Hf Hf Si Si Si Hf Hf Hf Hf Hf Si Si Si Hf Hf Hf Hf Hf Si Si Si Hf Hf Hf Hf Hf Si Si Si Hf Hf Hf Hf Hf Si Si Si Hf Hf Hf Hf Hf Si Si Si Hf Hf Hf Hf Hf Si Si Si Hf Hf Hf Hf Hf Si Si Si Hf Hf Hf Hf Hf Si Si Si Hf Hf Hf Hf Hf Si Si Si Hf Hf", "substrate_atoms": 48, "positions_from_the_learned_potential_A": [[2.0, 2.04, 7.24], [2.0, 4.79, 7.23], [4.01, 10.27, 8.63], [8.03, 3.42, 8.93], [2.0, 7.71, 9.32], [2.0, 12.81, 9.32], [4.01, 5.96, 10.5], [4.01, 0.89, 10.5], [2.01, 10.26, 10.86], [2.0, 3.43, 11.15], [4.02, 11.64, 12.55], [4.02, 8.88, 12.55], [0.0, 2.04, 14.61], [0.0, 4.8, 14.61], [1.92, 10.69, 15.66], [2.01, 3.45, 16.32], [0.19, 7.65, 16.38], [7.36, 12.84, 16.59], [2.58, 5.69, 18.15], [1.63, 0.96, 17.75], [3.52, 10.43, 18.04], [7.99, 3.59, 18.64], [1.41, 12.03, 19.78], [1.59, 8.62, 19.67], [6.02, 2.04, 7.24], [6.02, 4.79, 7.23], [8.03, 10.27, 8.63], [4.01, 3.42, 8.93], [6.02, 7.71, 9.32], [6.02, 12.81, 9.32], [8.03, 5.96, 10.5], [8.03, 0.89, 10.5], [6.03, 10.26, 10.86], [6.02, 3.43, 11.15], [8.03, 11.64, 12.55], [8.03, 8.88, 12.55], [4.02, 2.04, 14.61], [4.02, 4.8, 14.61], [5.72, 10.52, 15.94], [6.03, 3.52, 16.27], [3.42, 8.28, 16.11], [4.02, 13.22, 17.55], [5.83, 6.36, 16.92], [6.14, 0.81, 19.79], [0.0, 10.29, 17.67], [4.18, 3.38, 18.58], [5.94, 10.48, 19.7], [6.24, 6.62, 19.85], [5.51, 5.3, 32.99], [6.58, 10.48, 33.01], [1.48, 8.83, 32.99], [7.0, 7.83, 33.06], [7.63, 3.64, 33.09], [2.98, 6.29, 33.06], [0.52, 5.92, 31.99], [4.54, 8.21, 31.99], [7.55, 8.76, 30.4], [6.6, 3.64, 30.41], [3.53, 5.36, 30.41], [6.11, 6.32, 30.46], [5.42, 10.48, 30.46], [2.1, 7.8, 30.46], [4.54, 8.2, 29.12], [0.52, 5.92, 29.12], [5.55, 5.37, 27.74], [6.5, 10.48, 27.74], [1.53, 8.76, 27.74], [6.98, 7.81, 27.74], [7.66, 3.64, 27.74], [2.97, 6.31, 27.74], [0.52, 5.93, 26.38], [4.54, 8.2, 26.38], [7.53, 8.76, 25.08], [6.63, 3.64, 24.99], [3.52, 5.36, 25.02], [6.12, 6.31, 25.01], [5.4, 10.49, 25.04], [2.09, 7.79, 25.05], [4.52, 8.18, 23.63], [0.54, 5.91, 23.56], [5.55, 5.31, 22.38], [6.51, 10.49, 22.5], [1.46, 8.84, 22.54], [6.96, 7.81, 22.38], [7.75, 3.63, 22.22], [2.97, 6.32, 22.3], [0.84, 5.81, 20.55], [4.26, 8.39, 20.81], [1.49, 12.14, 32.99], [2.57, 3.64, 33.01], [5.5, 1.99, 32.99], [2.98, 0.99, 33.06], [3.61, 10.48, 33.09], [7.0, 13.13, 33.06], [4.54, 12.76, 31.99], [0.52, 1.36, 31.99], [3.53, 1.92, 30.4], [2.58, 10.48, 30.41], [7.55, 12.2, 30.41], [2.1, 13.16, 30.46], [1.41, 3.64, 30.46], [6.12, 0.96, 30.46], [0.52, 1.36, 29.12], [4.54, 12.77, 29.12], [1.53, 12.21, 27.74], [2.49, 3.64, 27.74], [5.55, 1.91, 27.74], [2.97, 0.97, 27.74], [3.65, 10.48, 27.74], [6.98, 13.16, 27.74], [4.54, 12.77, 26.38], [0.52, 1.36, 26.38], [3.52, 1.91, 25.0], [2.58, 10.48, 25.1], [7.53, 12.21, 25.09], [2.09, 13.17, 25.06], [1.41, 3.64, 25.0], [6.12, 0.96, 25.0], [0.54, 1.36, 23.56], [4.52, 12.79, 23.59], [1.44, 12.14, 22.58], [2.58, 3.63, 22.42], [5.54, 1.96, 22.37], [2.96, 0.93, 22.24], [3.63, 10.49, 22.46], [6.96, 13.17, 22.36], [4.2, 12.61, 20.64], [0.77, 1.29, 20.55]], "relaxed_positions_A": [[2.0, 2.04, 7.24], [2.0, 4.79, 7.23], [4.01, 10.27, 8.63], [8.03, 3.42, 8.93], [2.0, 7.71, 9.32], [2.0, 12.81, 9.32], [4.01, 5.96, 10.5], [4.01, 0.89, 10.5], [2.01, 10.26, 10.86], [2.0, 3.43, 11.15], [4.02, 11.64, 12.55], [4.02, 8.88, 12.55], [0.0, 2.04, 14.61], [0.0, 4.8, 14.61], [1.8, 10.98, 15.7], [2.02, 3.46, 16.33], [0.18, 7.57, 16.48], [7.32, 12.82, 16.66], [2.58, 5.73, 18.19], [1.62, 1.0, 17.82], [3.44, 10.49, 18.08], [7.98, 3.61, 18.56], [1.41, 12.05, 19.87], [1.61, 8.61, 19.73], [6.02, 2.04, 7.24], [6.02, 4.79, 7.23], [8.03, 10.27, 8.63], [4.01, 3.42, 8.93], [6.02, 7.71, 9.32], [6.02, 12.81, 9.32], [8.03, 5.96, 10.5], [8.03, 0.89, 10.5], [6.03, 10.26, 10.86], [6.02, 3.43, 11.15], [8.03, 11.64, 12.55], [8.03, 8.88, 12.55], [4.02, 2.04, 14.61], [4.02, 4.8, 14.61], [5.7, 10.53, 15.98], [6.02, 3.57, 16.27], [3.17, 8.49, 16.07], [4.04, 13.28, 17.7], [5.69, 6.42, 16.82], [6.19, 0.86, 19.85], [-0.01, 10.22, 17.72], [4.16, 3.43, 18.61], [5.84, 10.44, 19.73], [6.22, 6.53, 19.9], [5.49, 5.28, 33.09], [6.57, 10.46, 33.1], [1.47, 8.81, 33.09], [6.98, 7.81, 33.16], [7.61, 3.62, 33.19], [2.97, 6.27, 33.16], [0.51, 5.89, 32.09], [4.52, 8.18, 32.09], [7.53, 8.74, 30.5], [6.58, 3.62, 30.51], [3.52, 5.34, 30.5], [6.1, 6.3, 30.56], [5.41, 10.46, 30.56], [2.08, 7.78, 30.56], [4.52, 8.18, 29.22], [0.51, 5.9, 29.22], [5.54, 5.35, 27.83], [6.49, 10.46, 27.84], [1.52, 8.73, 27.84], [6.97, 7.79, 27.84], [7.65, 3.62, 27.83], [2.95, 6.29, 27.84], [0.51, 5.9, 26.48], [4.52, 8.18, 26.48], [7.53, 8.75, 25.16], [6.63, 3.61, 25.09], [3.52, 5.34, 25.12], [6.11, 6.29, 25.11], [5.38, 10.46, 25.15], [2.07, 7.77, 25.15], [4.53, 8.17, 23.72], [0.52, 5.91, 23.66], [5.55, 5.31, 22.47], [6.43, 10.47, 22.56], [1.47, 8.75, 22.6], [6.96, 7.81, 22.41], [7.72, 3.61, 22.3], [2.97, 6.28, 22.38], [0.82, 5.74, 20.61], [4.27, 8.28, 20.88], [1.48, 12.12, 33.09], [2.55, 3.62, 33.1], [5.49, 1.97, 33.09], [2.97, 0.97, 33.16], [3.6, 10.46, 33.19], [6.98, 13.11, 33.16], [4.53, 12.74, 32.09], [0.51, 1.34, 32.09], [3.52, 1.9, 30.5], [2.57, 10.46, 30.51], [7.53, 12.18, 30.5], [2.08, 13.14, 30.56], [1.39, 3.62, 30.56], [6.1, 0.94, 30.56], [0.51, 1.33, 29.22], [4.53, 12.74, 29.22], [1.52, 12.19, 27.83], [2.47, 3.62, 27.84], [5.53, 1.89, 27.84], [2.95, 0.94, 27.84], [3.63, 10.46, 27.83], [6.97, 13.14, 27.84], [4.52, 12.75, 26.48], [0.51, 1.33, 26.48], [3.52, 1.89, 25.1], [2.56, 10.46, 25.19], [7.52, 12.17, 25.17], [2.08, 13.15, 25.17], [1.4, 3.62, 25.11], [6.11, 0.94, 25.09], [0.53, 1.32, 23.66], [4.51, 12.76, 23.69], [1.46, 12.16, 22.65], [2.5, 3.61, 22.54], [5.55, 1.91, 22.45], [2.97, 0.94, 22.33], [3.59, 10.46, 22.54], [6.96, 13.12, 22.45], [4.23, 12.71, 20.72], [0.81, 1.43, 20.63]], "largest_force_eV_per_A": 0.054}, "notes_on_the_results": {"warnings": ["ZrTe₅ has few states at its Fermi level, which its faces, strain or doping can therefore move, and it's calculated without spin–orbit coupling. On this k-mesh its slab shows a gap of 0.24 eV, within which that level is unsure, and the standard errors allow half of it.", "The joined cell has rearranged, moving an atom of Te in ZrTe₅ by 2.4 Å, and another search could end elsewhere.", "The crystals have begun to react or mix, and the values include that. These atoms have lost at least half of their shortest bonds to their own crystal, and are bonded to the other: 1 Te of ZrTe₅ (from Zr to Hf).", "In the joined cell, through much of the slab of ZrTe₅, some distances between neighbours have changed by about 0.5 Å beyond any strain, so it may no longer have the structure that is named."]}, "run_times": ["structure search with the learned potential PET-MAD and D3 (128 atoms): 510 s on 16 vCPUs (AMD EPYC).", "r²SCAN+rVV10 relaxation of a slab in our DFT code, 7 runs (48 to 128 atoms): 74 to 620 s each on 16 vCPUs (AMD EPYC, Intel Xeon).", "r²SCAN+rVV10 single point of a slab in our DFT code, 3 runs (128 atoms): 453 to 935 s each on 60 vCPUs (Intel Xeon).", "r²SCAN+rVV10 single point of a slab in our DFT code, 4 runs (48 to 80 atoms): 137 to 410 s each on 16 vCPUs (AMD EPYC, Intel Xeon)."]}